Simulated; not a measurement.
{"material": "amorphous SiO₂/largely crystalline HfO₂ with an oxide layer of 50% Lu and 50% Pa", "family": "dipole layers between amorphous silica and largely crystalline hafnia", "design": {"dopant": "Lu", "codopant": "Pa", "share": 50}, "added_cations_1e14_per_cm2": {"Lu": 3.63, "Pa": 3.63}, "method": "Learned potentials made this structure. NEP89 quenched the two films, and PET-MAD relaxed them, and then, with every mass set to 25 u, melted the middle of the stack at 5000 K, held it at 3200 K for 4.5 ps, cooled it to 1400 K in 9 ps and then to 100 K, and relaxed it. r²SCAN at 500 eV (PAW, Γ point, dipole correction) then relaxed it for up to 12 steps, towards 0.12 eV/Å. Atoms tagged 0 stayed where the potentials put them, and those tagged 2 moved as one body. The undoped stacks' and crystalline oxides' values were calculated beforehand in the DFT code, with the same PAW files. A threshold shift is the vacuum step of a blank, which is the same stack with a layer of HfO₂, less this stack's.", "check_against_measurements": "This method missed its check: for six elements, differences between mean shifts were 0.32 V off, where 0.25 was allowed and predicting no change gives 0.44. That supports a large change's direction, and not its size. The other quantities are unchecked. No measured shift was compared for Lu. No measured shift was compared for Pa.", "limits": "There is no silicon channel, gate metal or fixed charge, and the layer was put at the interface by hand. The potentials have no explicit long-range electrostatics. PET-MAD's energies favour large dipoles more than r²SCAN's do, so it probably exaggerates differences between layers. The slab's free faces can set its gap. The melt's height is fixed by an assumed volume for each oxide, which the added thickness mostly repeats.", "note": "This is one small glass. Its step scatters from glass to glass by 0.6 to 1.2 V, depending on the layer, so only the mean of many is a prediction. A state's shares are as the DFT code divides it among the atoms, and another division would give other shares.", "zero_of_the_shifts": "The blank only adds HfO₂ to HfO₂, which should shift nothing, yet its vacuum step lies 0.26 ± 0.05 V from that of the stack with no layer, for an unknown cause. So the zero of these shifts is unsure by about that much, and those from the blank were mostly more negative than the measured ones.", "threshold_shift_of_all_cells_V": {"mean": 0.011, "standard_error": 0.061, "cells": 128, "mean_from_the_stack_with_no_layer": 0.276}, "r2SCAN": {"vacuum_step_hafnia_less_silica_eV": -1.236, "slab_gap_eV": 2.613, "highest_filled_state_shares": {"Si": 0.0, "O": 0.92, "Hf": 0.04, "Pa": 0.04, "Lu": 0.0}, "lowest_empty_state_shares": {"Si": 0.0, "O": 0.09, "Hf": 0.01, "Pa": 0.9, "Lu": 0.0}, "threshold_shift_V": -0.846, "largest_force_left_eV_per_angstrom": 0.08, "dopants": {"Lu": {"effective_coordination_number": 4.81, "oxygen_bond_angstrom": 2.183, "share_of_its_oxygens_on_Si": 0.55, "share_of_its_oxygens_on_Hf": 0.35}, "Pa": {"effective_coordination_number": 6.16, "oxygen_bond_angstrom": 2.224, "share_of_its_oxygens_on_Si": 0.38, "share_of_its_oxygens_on_Hf": 0.5}}, "Si_O_Si_bridges": 39, "oxygens_on_one_Si": 18, "O_O_bonds": 0}, "structure_from_the_learned_potentials": {"cell_angstrom": [10.5, 10.5, 29.0], "elements": "Si Si Si O O Si O Si O O O O O Si O Si O Si O O O Si O O Si O O O O O Si Si Si O Si Si O Si O O O O Si O Si O O O O O Si Si O O O Si Si O O O Si O O Si O O O O O O O O Hf O O O Hf O O O O O O O O O O O Hf Hf O O O O Hf O Hf Hf Hf Hf Hf O O O O Hf O Hf O Hf Hf O O O O Hf O O Hf O Hf Hf Hf O O Hf Hf O Hf Hf O O O O Hf O O O O O O O O O Pa Lu O O Lu O O O O Pa O Pa Lu O O Pa Lu O O O O O O O", "tags": "100000100111101010100010000011111100110000011010001111111110111101101000122212212212222111111221112121211212122211211122211221112212212111221221111111111111111111111111", "positions_angstrom": [[3.861, 5.96, 11.832], [4.351, 6.326, 8.624], [2.448, 8.462, 7.775], [2.838, 4.144, 5.935], [7.627, 9.33, 5.077], [5.653, 1.527, 7.524], [5.044, 0.886, 8.901], [7.677, 0.293, 5.771], [6.146, 0.677, 6.205], [4.742, 9.937, 15.058], [7.893, 6.543, 9.823], [2.747, 4.737, 16.325], [8.585, 10.151, 17.058], [7.079, 5.138, 5.877], [9.668, 8.324, 10.454], [1.261, 4.443, 6.184], [9.383, 4.709, 9.066], [0.442, 7.311, 6.125], [5.179, 4.945, 12.233], [1.574, 8.473, 6.391], [0.241, 3.421, 5.383], [9.214, 2.897, 5.7], [8.888, 4.411, 11.573], [8.537, 1.519, 5.04], [8.112, 7.9, 5.707], [5.745, 7.101, 8.465], [7.882, 7.853, 7.328], [10.353, 6.924, 7.576], [2.661, 5.001, 12.353], [5.296, 8.345, 16.886], [0.698, 7.825, 10.316], [8.266, 0.829, 10.914], [8.232, 4.916, 10.167], [0.774, 6.231, 9.925], [7.291, 6.694, 8.317], [4.309, 4.074, 6.613], [9.485, 8.378, 13.325], [0.627, 8.203, 13.295], [3.362, 9.729, 8.123], [4.557, 2.524, 6.925], [8.149, 4.062, 5.315], [8.451, 0.153, 7.189], [8.473, 1.536, 8.057], [9.126, 0.221, 12.151], [3.801, 10.477, 9.504], [7.405, 5.312, 7.469], [1.503, 8.533, 9.116], [3.285, 7.091, 7.689], [7.002, 2.208, 8.127], [9.685, 7.836, 5.273], [6.364, 5.446, 13.323], [8.305, 3.264, 12.549], [6.812, 4.253, 9.979], [3.326, 10.218, 17.328], [9.027, 1.37, 9.583], [3.968, 9.124, 16.294], [2.249, 3.456, 12.688], [0.965, 9.698, 13.943], [3.524, 2.406, 12.162], [4.376, 4.826, 8.048], [2.658, 2.332, 10.631], [3.936, 6.226, 10.212], [1.756, 3.12, 14.13], [0.142, 5.588, 8.579], [0.984, 4.418, 7.804], [2.501, 0.903, 9.934], [5.352, 5.849, 17.99], [9.368, 2.627, 7.298], [6.542, 9.157, 12.951], [7.318, 6.586, 5.142], [1.026, 5.926, 5.547], [5.529, 4.662, 5.687], [4.031, 1.219, 18.463], [3.803, 6.411, 22.137], [6.29, 1.165, 23.896], [3.803, 9.911, 22.139], [9.203, 0.991, 18.617], [6.332, 6.412, 21.939], [1.085, 6.407, 21.96], [7.818, 4.967, 16.53], [6.289, 4.662, 23.894], [3.49, 1.157, 23.957], [8.116, 2.641, 17.76], [8.73, 8.159, 23.96], [1.044, 4.658, 23.916], [6.29, 8.168, 23.889], [9.059, 2.904, 22.145], [5.907, 0.176, 17.976], [6.518, 10.039, 19.843], [6.713, 9.905, 16.189], [7.689, 1.375, 19.964], [10.493, 6.448, 18.331], [7.558, 8.198, 15.698], [6.332, 9.918, 21.935], [2.341, 6.408, 23.54], [1.308, 8.098, 11.804], [1.445, 6.53, 19.848], [9.477, 8.368, 18.179], [10.177, 1.156, 22.44], [1.332, 2.81, 19.82], [7.582, 9.909, 23.524], [5.833, 5.894, 14.753], [1.086, 9.909, 21.959], [10.393, 4.528, 20.214], [7.627, 4.646, 19.756], [2.341, 2.907, 23.539], [7.771, 6.986, 18.361], [10.174, 4.656, 22.442], [10.451, 1.15, 20.35], [7.582, 6.409, 23.526], [2.341, 9.908, 23.54], [9.059, 9.907, 22.143], [10.444, 8.126, 20.221], [5.141, 2.968, 18.232], [6.334, 2.907, 21.937], [3.665, 4.65, 18.16], [2.654, 2.706, 17.967], [2.567, 6.459, 18.128], [7.582, 2.905, 23.526], [3.49, 8.158, 23.956], [4.921, 4.661, 22.42], [6.571, 6.645, 16.463], [6.295, 6.331, 19.736], [1.087, 2.902, 21.958], [3.805, 2.91, 22.141], [1.409, 9.808, 19.944], [6.454, 2.961, 19.762], [2.908, 8.069, 15.745], [4.92, 8.162, 22.418], [4.922, 1.161, 22.42], [2.515, 8.206, 20.066], [1.046, 8.16, 23.917], [8.728, 4.655, 23.958], [10.385, 4.51, 16.346], [10.175, 8.159, 22.442], [2.434, 4.579, 19.803], [5.136, 4.679, 20.307], [4.057, 7.282, 12.673], [1.046, 1.16, 23.917], [8.732, 1.155, 23.958], [7.459, 2.14, 11.623], [9.06, 6.408, 22.148], [3.488, 4.66, 23.955], [8.331, 9.538, 19.425], [9.572, 0.127, 14.396], [8.325, 2.992, 15.569], [5.612, 8.196, 20.194], [10.477, 8.052, 16.402], [1.345, 2.98, 16.185], [4.26, 9.766, 10.854], [7.294, 10.139, 10.471], [5.135, 1.178, 20.264], [9.282, 2.575, 13.586], [7.93, 8.42, 11.705], [1.346, 2.968, 11.359], [9.2, 4.651, 18.238], [5.411, 3.13, 10.911], [7.17, 3.973, 13.547], [7.571, 0.887, 14.974], [1.42, 6.562, 16.192], [4.467, 9.255, 12.894], [0.069, 2.652, 18.279], [2.532, 1.028, 19.857], [1.018, 6.876, 14.098], [3.683, 3.224, 9.812], [10.16, 1.563, 15.752], [0.27, 10.006, 18.337], [7.298, 6.466, 12.536]]}, "structure_after_r2SCAN": {"cell_angstrom": [10.5, 10.5, 29.0], "elements": "Si Si Si O O Si O Si O O O O O Si O Si O Si O O O Si O O Si O O O O O Si Si Si O Si Si O Si O O O O Si O Si O O O O O Si Si O O O Si Si O O O Si O O Si O O O O O O O O Hf O O O Hf O O O O O O O O O O O Hf Hf O O O O Hf O Hf Hf Hf Hf Hf O O O O Hf O Hf O Hf Hf O O O O Hf O O Hf O Hf Hf Hf O O Hf Hf O Hf Hf O O O O Hf O O O O O O O O O Pa Lu O O Lu O O O O Pa O Pa Lu O O Pa Lu O O O O O O O", "tags": "100000100111101010100010000011111100110000011010001111111110111101101000122212212212222111111221112121211212122211211122211221112212212111221221111111111111111111111111", "positions_angstrom": [[3.856, 5.897, 11.782], [4.351, 6.326, 8.624], [2.448, 8.462, 7.775], [2.838, 4.144, 5.935], [7.627, 9.33, 5.077], [5.653, 1.527, 7.524], [5.042, 0.913, 8.93], [7.677, 0.293, 5.771], [6.146, 0.677, 6.205], [4.804, 10.172, 14.964], [7.912, 6.568, 9.811], [2.91, 4.838, 16.032], [8.761, 10.261, 16.663], [7.079, 5.138, 5.877], [9.654, 8.343, 10.44], [1.261, 4.443, 6.184], [9.371, 4.724, 9.026], [0.442, 7.311, 6.125], [5.158, 4.862, 12.126], [1.574, 8.473, 6.391], [0.241, 3.421, 5.383], [9.214, 2.897, 5.7], [8.913, 4.417, 11.505], [8.537, 1.519, 5.04], [8.112, 7.9, 5.707], [5.745, 7.101, 8.465], [7.882, 7.853, 7.328], [10.353, 6.924, 7.576], [2.633, 4.958, 12.279], [5.426, 8.399, 16.597], [0.678, 7.852, 10.26], [8.272, 0.792, 10.897], [8.226, 4.94, 10.128], [0.766, 6.248, 9.918], [7.291, 6.694, 8.317], [4.309, 4.074, 6.613], [9.56, 8.404, 13.248], [0.696, 8.28, 13.171], [3.362, 9.729, 8.123], [4.557, 2.524, 6.925], [8.149, 4.062, 5.315], [8.451, 0.153, 7.189], [8.473, 1.536, 8.057], [9.102, 0.192, 12.151], [3.788, 10.465, 9.5], [7.405, 5.312, 7.469], [1.464, 8.558, 9.061], [3.285, 7.091, 7.689], [7.002, 2.208, 8.127], [9.685, 7.836, 5.273], [6.347, 5.388, 13.173], [8.322, 3.251, 12.44], [6.803, 4.284, 9.946], [3.429, 10.196, 17.277], [9.036, 1.338, 9.569], [4.075, 9.221, 16.132], [2.269, 3.398, 12.55], [1.054, 9.779, 13.794], [3.533, 2.386, 11.978], [4.376, 4.826, 8.048], [2.6, 2.311, 10.49], [3.905, 6.214, 10.183], [1.834, 2.964, 13.981], [0.143, 5.592, 8.572], [0.984, 4.418, 7.804], [2.456, 0.848, 9.879], [5.582, 5.949, 17.666], [9.368, 2.627, 7.298], [6.467, 9.086, 12.906], [7.318, 6.586, 5.142], [1.026, 5.926, 5.547], [5.529, 4.662, 5.687], [4.212, 1.345, 18.175], [4.03, 6.552, 21.769], [6.518, 1.306, 23.528], [4.03, 10.051, 21.771], [9.397, 1.134, 18.272], [6.56, 6.552, 21.571], [1.313, 6.548, 21.592], [8.022, 5.063, 16.184], [6.517, 4.803, 23.525], [3.718, 1.298, 23.589], [8.193, 2.82, 17.585], [8.957, 8.3, 23.591], [1.272, 4.798, 23.548], [6.517, 8.308, 23.521], [9.287, 3.045, 21.777], [6.07, 0.294, 17.64], [6.717, 10.156, 19.5], [6.776, 9.964, 15.888], [7.902, 1.451, 19.658], [10.775, 6.645, 17.975], [7.72, 8.291, 15.432], [6.559, 10.059, 21.567], [2.569, 6.549, 23.172], [1.373, 8.203, 11.687], [1.692, 6.688, 19.509], [9.694, 8.513, 17.81], [10.405, 1.297, 22.072], [1.537, 2.96, 19.493], [7.81, 10.05, 23.156], [5.839, 5.874, 14.6], [1.314, 10.05, 21.591], [10.625, 4.742, 19.87], [7.86, 4.776, 19.453], [2.569, 3.048, 23.171], [8.054, 7.019, 18.042], [10.402, 4.797, 22.074], [10.658, 1.289, 19.97], [7.81, 6.55, 23.158], [2.569, 10.049, 23.172], [9.286, 10.048, 21.775], [10.677, 8.291, 19.856], [5.32, 3.086, 17.865], [6.562, 3.048, 21.569], [3.883, 4.769, 17.822], [2.818, 2.802, 17.675], [2.849, 6.622, 17.789], [7.81, 3.046, 23.158], [3.717, 8.299, 23.588], [5.148, 4.802, 22.052], [6.77, 6.704, 16.157], [6.523, 6.436, 19.409], [1.314, 3.043, 21.589], [4.033, 3.05, 21.773], [1.648, 9.957, 19.568], [6.719, 3.07, 19.351], [3.056, 8.255, 15.372], [5.147, 8.303, 22.05], [5.15, 1.301, 22.052], [2.745, 8.354, 19.75], [1.273, 8.3, 23.549], [8.956, 4.796, 23.589], [10.665, 4.81, 16.141], [10.403, 8.299, 22.074], [2.648, 4.718, 19.452], [5.358, 4.798, 19.936], [4.079, 7.207, 12.627], [1.274, 1.301, 23.549], [8.96, 1.296, 23.59], [7.466, 2.131, 11.534], [9.287, 6.549, 21.779], [3.716, 4.801, 23.587], [8.505, 9.659, 19.006], [9.677, 0.136, 14.411], [8.262, 3.02, 15.369], [5.837, 8.312, 19.835], [10.651, 8.262, 16.033], [1.432, 3.118, 15.996], [4.24, 9.747, 10.843], [7.286, 10.107, 10.47], [5.356, 1.319, 19.899], [9.332, 2.603, 13.47], [7.94, 8.415, 11.718], [1.313, 2.938, 11.257], [9.413, 4.864, 17.948], [5.382, 3.024, 10.658], [7.176, 3.942, 13.44], [7.63, 0.935, 14.721], [1.61, 6.682, 15.944], [4.373, 9.206, 12.887], [0.199, 2.888, 17.992], [2.745, 1.201, 19.6], [1.148, 6.922, 13.893], [3.584, 3.198, 9.633], [10.17, 1.729, 15.679], [0.458, 10.171, 17.979], [7.286, 6.422, 12.407]]}, "run_times": ["melt and quench of 2 cells with the learned potential PET-MAD, 64 runs (168 atoms): 2,762 to 5,632 s each on 4 vCPUs (AMD EPYC, Intel Xeon).", "r²SCAN relaxation, 128 runs (168 atoms): 359 to 2,607 s each on 16 vCPUs (AMD EPYC, Intel Xeon).", "HSE06 single point, 4 runs (168 atoms): 468 to 1,078 s each on 16 vCPUs (AMD EPYC, Intel Xeon)."]}